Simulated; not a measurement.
{"material": "P2₁/m HfTe₃(001) on P2₁/m Pt₆Si₅(001)", "family": "joints between two conductors", "design": {"substrate": "Pt6Si5", "film": "HfTe3", "fit": 1}, "method": "One abrupt interface between two stoichiometric slabs in vacuum, at 0 K, with the film strained to the substrate. Indices are on the axes of each space group's standard setting. Each crystal was relaxed beforehand in r²SCAN+rVV10 in VASP. The learned potential PET-MAD ranked its faces and endings, and with D3 chose the arrangement, and but for magnetic metals and some other magnets set the film's thinning and inner displacements and each slab's far face, which DFT holds as they are. r²SCAN+rVV10 in our DFT code (PAW, 480 eV, dipole correction) relaxed up to 6 Å on each side of the interface, and the same atoms of each slab alone, for up to three pairs of endings. The values are those of the pair with the highest work of separation less the cost of its two cuts, which is the potential's less what the bare slabs gain in DFT.", "check_against_measurements": {"summary": "The works were compared with published values for 30 pairs. The 6 pairs of solid elements, whose values rest on estimated surface energies, were 0.27 J/m² off (root mean square), but the 24 of a metal on a carbide, nitride or boride, mostly measured as liquid drops and then raised by 28% (the median by which the solid metals' calculated surface energies exceed their liquids' measured surface tensions), were 1.3 J/m² too high on average, and their differences hardly beat predicting none (1.15 against 1.26 J/m²). The work functions of 41 faces, nearly all of elements, were 0.31 eV off, and 0.11 eV too low on average. Works between other compounds, and the distance, are unchecked. About a fifth of the library was added after this comparison: most of its magnets, ordered alloys and semimetals, every crystal of over 24 atoms, and those with Pr, Nd or a noble gas.", "properties": {"work of separation": {"bar": "missed, with an error in a change of 1.18 J/m², against a bar of 0.45 and 1.44 for predicting no change", "least_change_taken_as_resolved": "1.45 J/m²"}, "contact potential": {"bar": "missed, with an error in a change of 0.41 eV, against a bar of 0.30 and 0.82 for predicting no change", "least_change_taken_as_resolved": "0.45 eV"}}}, "warnings": ["Nothing tests how far the two crystals would react in time, or whether this interface could be grown. Other faces, endings or oxygen contents can give very different values."], "substrate": {"formula": "Pt6Si5", "space_group": "P2_1/m", "lattice_lengths_A": [6.174, 3.518, 15.455], "face": "(001)", "cells_in_the_ending": 1, "outer_planes_before_relaxing": "Pt, PtSi at 0.4 Å, Si at 1.7 Å, PtSi at 2.6 Å", "on_the_relaxed_bare_face": "each element's outermost atom lies at a depth of 0.0 Å for Pt and 0.1 Å for Si", "bare_work_function_eV": 5.2}, "film": {"formula": "HfTe3", "space_group": "P2_1/m", "lattice_lengths_A": [5.902, 3.93, 10.174], "face": "(001)", "cells_in_the_ending": 1, "outer_planes_before_relaxing": "Te₂, Hf at 1.7 Å, Te at 2.8 Å", "on_the_relaxed_bare_face": "each element's outermost atom lies at a depth of 0.0 Å for Te and 1.7 Å for Hf", "note": "The lattice lengths are the unstrained crystal's, and the bare levels the strained film's.", "bare_work_function_eV": 4.94}, "fit": "5 cells of HfTe₃(001) on 5 of Pt₆Si₅(001), with [120] along [120], in 108.6 Å² and 190 atoms; the film is strained by −1.6% and −4.8% in the plane and +2.5% along its normal", "values": {"work_of_separation_J_per_m2": 1.05, "shortest_distance_across_A": 2.68, "contact_potential_eV": -0.25}, "standard_errors": {}, "definitions": {"work_of_separation_J_per_m2": "The energy to part the interface into two relaxed slabs, with the film still strained.", "shortest_distance_across_A": "The shortest distance between an atom of the substrate and one of the film.", "contact_potential_eV": "The film's work function less the substrate's, on the bare faces that join."}, "search": ["the learned potential PET-MAD, with D3's dispersion, relaxed 48 placings of 3 pairs of endings, and has a work of separation of 1.22 J/m² for this one", "Pt₆Si₅ ends, before relaxing and in one cell of its face, in Pt, PtSi at 0.4 Å, Si at 1.7 Å, PtSi at 2.6 Å", "HfTe₃ ends, before relaxing and in one cell of its face, in Te₂, Hf at 1.7 Å, Te at 2.8 Å"], "other_endings": ["in the same DFT with Pt₆Si₅ ending in PtSi, Pt at 0.4 Å, Pt at 2.0 Å, PtSi at 2.3 Å, which ranks 0.23 J/m² behind: contact potential −0.26 eV and work of separation 0.98 J/m², with a bare work function of 5.21 eV for Pt₆Si₅ and Te–Pt nearest across (its joined cell's furthest atom, of Si, moved 0.32 Å)", "in the same DFT with Pt₆Si₅ ending in Si, PtSi at 0.8 Å, Pt₂ at 2.5 Å, which ranks 0.58 J/m² behind: contact potential −0.02 eV and work of separation 0.60 J/m², with a bare work function of 4.96 eV for Pt₆Si₅ and Te–Pt nearest across (its joined cell's furthest atom, of Si, moved 2.26 Å; less sure, for a rearranged joined cell and a rearranged bare slab)"], "bonding": "shortest distance across 2.68 Å (Te–Pt, the film's atom first); contacts within 1.17 times their covalent radii and 0.7 Å of both atoms' shortest: Te–Pt 7.4 per nm² at 2.68–3.12 Å, Te–Si 0.9 per nm² at 2.89 Å", "structure": {"cell_A": [[-7.036, 6.174, 0.0], [-10.554, -6.174, 0.0], [0.0, 0.0, 48.0]], "symbols": "Pt Si Pt Si Pt Si Pt Pt Si Si Pt Pt Si Si Pt Pt Si Pt Si Pt Si Pt Pt Si Pt Si Pt Si Pt Pt Si Si Pt Pt Si Si Pt Pt Si Pt Si Pt Si Pt Pt Si Pt Si Pt Si Pt Pt Si Si Pt Pt Si Si Pt Pt Si Pt Si Pt Si Pt Pt Si Pt Si Pt Si Pt Pt Si Si Pt Pt Si Si Pt Pt Si Pt Si Pt Si Pt Pt Si Pt Si Pt Si Pt Pt Si Si Pt Pt Si Si Pt Pt Si Pt Si Pt Si Pt Te Te Hf Te Te Hf Te Te Te Te Hf Te Te Hf Te Te Te Te Hf Te Te Hf Te Te Te Te Hf Te Te Hf Te Te Te Te Hf Te Te Hf Te Te Te Te Hf Te Te Hf Te Te Te Te Hf Te Te Hf Te Te Te Te Hf Te Te Hf Te Te Te Te Hf Te Te Hf Te Te Te Te Hf Te Te Hf Te Te", "substrate_atoms": 110, "positions_from_the_learned_potential_A": [[-4.39, -1.56, 7.39], [-11.43, 0.79, 7.52], [-13.19, 2.35, 7.56], [-6.15, -1.81, 8.93], [-4.4, -0.2, 9.86], [-13.19, 1.57, 9.77], [-6.16, -1.91, 11.37], [-11.44, 1.98, 11.44], [-4.4, -0.45, 12.29], [-6.16, -3.55, 13.15], [-6.16, -1.22, 14.11], [-11.43, 1.22, 14.16], [-11.43, 3.55, 15.12], [-13.19, 0.45, 15.98], [-6.15, -1.98, 16.83], [-11.41, 1.92, 16.91], [-4.38, -1.73, 18.48], [-13.17, 0.2, 18.44], [-11.37, 1.74, 19.35], [-4.26, -2.47, 20.77], [-6.07, -0.95, 20.6], [-13.18, 1.48, 20.88], [-7.91, 4.61, 7.39], [-7.91, 0.79, 7.52], [-9.67, 2.35, 7.56], [-9.67, 4.36, 8.93], [-0.88, -0.2, 9.86], [-9.67, 1.57, 9.77], [-9.68, 4.26, 11.37], [-7.92, 1.98, 11.44], [-0.88, -0.45, 12.29], [-9.67, 2.62, 13.15], [-2.64, -1.22, 14.11], [-7.92, 1.22, 14.16], [-7.92, 3.55, 15.12], [-9.67, 0.45, 15.98], [-9.66, 4.22, 16.83], [-7.9, 1.92, 16.92], [-7.92, 4.46, 18.47], [-9.66, 0.18, 18.41], [-7.91, 1.76, 19.37], [-7.95, 3.74, 20.77], [-2.62, -0.84, 20.59], [-9.65, 1.3, 20.94], [-14.95, -1.56, 7.39], [-4.39, 0.79, 7.52], [-6.15, 2.35, 7.56], [-6.15, 4.36, 8.93], [-14.95, -0.2, 9.86], [-6.16, 1.57, 9.77], [-6.16, 4.26, 11.37], [-4.4, 1.98, 11.44], [-14.95, -0.45, 12.29], [-6.16, 2.62, 13.15], [-6.16, 4.96, 14.11], [-4.4, 1.22, 14.16], [-4.4, 3.55, 15.12], [-6.16, 0.45, 15.98], [-6.14, 4.23, 16.84], [-4.42, 1.92, 16.91], [-14.96, -1.6, 18.51], [-6.13, 0.19, 18.44], [-4.45, 1.87, 19.34], [-4.51, 3.82, 20.77], [-6.26, 5.37, 20.62], [-6.16, 1.4, 20.96], [-11.43, -1.56, 7.39], [-11.43, -5.39, 7.52], [-13.19, -3.83, 7.56], [-13.19, -1.81, 8.93], [-11.44, -0.2, 9.86], [-2.64, 1.57, 9.77], [-13.19, -1.91, 11.37], [-11.44, -4.19, 11.44], [-11.43, -0.45, 12.29], [-13.19, -3.55, 13.15], [-13.19, -1.22, 14.11], [-11.43, -4.96, 14.16], [-11.43, -2.62, 15.12], [-2.64, 0.45, 15.98], [-13.24, -1.96, 16.84], [-11.47, -4.25, 16.89], [-11.45, -1.64, 18.43], [-2.69, 0.23, 18.45], [-11.49, -4.42, 19.31], [-11.51, -2.45, 20.63], [-13.21, -0.86, 20.85], [-2.71, 1.47, 20.95], [-7.91, -1.56, 7.39], [-14.95, 0.79, 7.52], [-9.67, -3.83, 7.56], [-9.67, -1.81, 8.93], [-7.92, -0.2, 9.86], [-9.67, -4.6, 9.77], [-9.68, -1.91, 11.37], [-7.92, -4.19, 11.44], [-7.92, -0.45, 12.29], [-9.67, -3.55, 13.15], [-9.67, -1.22, 14.11], [-14.95, 1.22, 14.16], [-7.92, -2.62, 15.12], [-16.71, 0.45, 15.98], [-9.67, -2.0, 16.83], [-7.91, -4.28, 16.88], [-7.9, -1.64, 18.47], [-16.76, 0.24, 18.43], [-7.89, -4.41, 19.26], [-7.84, -2.47, 20.69], [-9.66, -1.02, 20.58], [-9.65, -4.67, 20.85], [-2.9, -0.62, 40.61], [-5.69, -1.18, 40.61], [-10.98, 3.42, 38.9], [-6.75, -3.37, 37.71], [-4.29, -0.9, 36.67], [-7.11, -1.52, 35.48], [-5.36, -3.05, 33.78], [-9.53, 3.73, 33.74], [-4.27, -0.88, 30.31], [-7.03, -1.52, 30.29], [-5.29, -3.05, 28.58], [-9.52, 3.76, 27.41], [-5.66, -1.2, 26.31], [-2.84, -0.57, 25.19], [-6.69, -3.52, 23.3], [-10.95, 3.53, 23.51], [-8.53, -1.86, 40.61], [-11.32, -2.41, 40.61], [-9.57, -3.99, 38.9], [-1.83, 1.57, 37.71], [-9.92, -2.13, 36.67], [-12.74, -2.76, 35.48], [-10.99, -4.29, 33.78], [-8.12, -3.68, 33.74], [-9.9, -2.11, 30.31], [-12.66, -2.75, 30.29], [-10.92, -4.28, 28.58], [-8.1, -3.64, 27.34], [-11.24, -2.44, 26.33], [-8.45, -1.78, 25.1], [-12.34, -4.6, 23.49], [-9.56, -4.02, 23.43], [-3.6, 3.08, 40.61], [-6.39, 2.53, 40.61], [-4.64, 0.95, 38.9], [-7.45, 0.33, 37.71], [-4.99, 2.81, 36.67], [-7.81, 2.18, 35.48], [-6.07, 0.65, 33.78], [-3.2, 1.26, 33.74], [-4.97, 2.83, 30.31], [-7.74, 2.19, 30.29], [-5.99, 0.66, 28.58], [-3.17, 1.24, 27.44], [-6.34, 2.51, 26.37], [-3.53, 3.07, 25.27], [-7.38, 0.41, 23.48], [-4.6, 1.01, 23.47], [-9.23, 1.85, 40.61], [-12.02, 1.29, 40.61], [-10.27, -0.28, 38.9], [-13.08, -0.9, 37.71], [-10.62, 1.57, 36.67], [-13.44, 0.95, 35.48], [-11.7, -0.58, 33.78], [-8.83, 0.03, 33.74], [-10.6, 1.59, 30.31], [-13.36, 0.95, 30.29], [-11.62, -0.58, 28.58], [-8.81, 0.02, 27.37], [-11.98, 1.29, 26.34], [-9.15, 1.94, 25.22], [-12.93, -0.96, 23.69], [-10.22, -0.07, 23.4], [-14.86, 0.61, 40.61], [-10.61, -6.12, 40.61], [-5.35, 4.66, 38.9], [-8.16, 4.04, 37.71], [-16.25, 0.34, 36.67], [-1.48, -0.29, 35.48], [-6.77, 4.35, 33.78], [-14.46, -1.21, 33.74], [-16.23, 0.36, 30.31], [-1.4, -0.28, 30.29], [-6.7, 4.36, 28.58], [-14.43, -1.19, 27.42], [-10.56, -6.15, 26.32], [-14.8, 0.62, 25.19], [-8.06, 4.01, 23.5], [-15.74, -1.59, 23.45]], "relaxed_positions_A": [[-4.39, -1.56, 7.39], [-11.43, 0.79, 7.52], [-13.19, 2.35, 7.56], [-6.15, -1.81, 8.93], [-4.4, -0.2, 9.86], [-13.19, 1.57, 9.77], [-6.16, -1.91, 11.37], [-11.44, 1.98, 11.44], [-4.4, -0.45, 12.29], [-6.16, -3.55, 13.15], [-6.16, -1.22, 14.11], [-11.43, 1.22, 14.16], [-11.43, 3.55, 15.12], [-13.19, 0.45, 15.98], [-6.15, -1.98, 16.83], [-11.41, 1.92, 16.91], [-4.38, -1.64, 18.48], [-13.17, 0.23, 18.41], [-11.41, 1.82, 19.31], [-4.3, -2.4, 20.76], [-6.08, -0.87, 20.66], [-13.2, 1.54, 20.84], [-7.91, 4.61, 7.39], [-7.91, 0.79, 7.52], [-9.67, 2.35, 7.56], [-9.67, 4.36, 8.93], [-0.88, -0.2, 9.86], [-9.67, 1.57, 9.77], [-9.68, 4.26, 11.37], [-7.92, 1.98, 11.44], [-0.88, -0.45, 12.29], [-9.67, 2.62, 13.15], [-2.64, -1.22, 14.11], [-7.92, 1.22, 14.16], [-7.92, 3.55, 15.12], [-9.67, 0.45, 15.98], [-9.65, 4.21, 16.84], [-7.89, 1.92, 16.93], [-7.89, 4.52, 18.49], [-9.65, 0.18, 18.4], [-7.82, 1.82, 19.37], [-7.9, 3.8, 20.79], [-2.6, -0.83, 20.63], [-9.63, 1.49, 20.8], [-14.95, -1.56, 7.39], [-4.39, 0.79, 7.52], [-6.15, 2.35, 7.56], [-6.15, 4.36, 8.93], [-14.95, -0.2, 9.86], [-6.16, 1.57, 9.77], [-6.16, 4.26, 11.37], [-4.4, 1.98, 11.44], [-14.95, -0.45, 12.29], [-6.16, 2.62, 13.15], [-6.16, 4.96, 14.11], [-4.4, 1.22, 14.16], [-4.4, 3.55, 15.12], [-6.16, 0.45, 15.98], [-6.12, 4.22, 16.84], [-4.39, 1.91, 16.9], [-14.93, -1.53, 18.49], [-6.13, 0.2, 18.44], [-4.34, 1.88, 19.3], [-4.45, 3.86, 20.71], [-6.2, 5.4, 20.67], [-6.01, 1.47, 20.9], [-11.43, -1.56, 7.39], [-11.43, -5.39, 7.52], [-13.19, -3.83, 7.56], [-13.19, -1.81, 8.93], [-11.44, -0.2, 9.86], [-2.64, 1.57, 9.77], [-13.19, -1.91, 11.37], [-11.44, -4.19, 11.44], [-11.43, -0.45, 12.29], [-13.19, -3.55, 13.15], [-13.19, -1.22, 14.11], [-11.43, -4.96, 14.16], [-11.43, -2.62, 15.12], [-2.64, 0.45, 15.98], [-13.2, -1.97, 16.84], [-11.44, -4.27, 16.89], [-11.43, -1.54, 18.44], [-2.64, 0.23, 18.44], [-11.43, -4.34, 19.28], [-11.46, -2.36, 20.62], [-13.2, -0.8, 20.82], [-2.59, 1.49, 20.9], [-7.91, -1.56, 7.39], [-14.95, 0.79, 7.52], [-9.67, -3.83, 7.56], [-9.67, -1.81, 8.93], [-7.92, -0.2, 9.86], [-9.67, -4.6, 9.77], [-9.68, -1.91, 11.37], [-7.92, -4.19, 11.44], [-7.92, -0.45, 12.29], [-9.67, -3.55, 13.15], [-9.67, -1.22, 14.11], [-14.95, 1.22, 14.16], [-7.92, -2.62, 15.12], [-16.71, 0.45, 15.98], [-9.66, -2.0, 16.83], [-7.91, -4.27, 16.88], [-7.9, -1.58, 18.47], [-16.72, 0.25, 18.43], [-7.9, -4.32, 19.26], [-7.86, -2.37, 20.68], [-9.66, -0.87, 20.73], [-9.64, -4.63, 20.86], [-3.0, -0.71, 40.68], [-5.79, -1.27, 40.68], [-11.07, 3.33, 38.97], [-6.85, -3.46, 37.78], [-4.39, -0.99, 36.74], [-7.21, -1.61, 35.55], [-5.46, -3.15, 33.85], [-9.63, 3.64, 33.81], [-4.37, -0.97, 30.39], [-7.13, -1.61, 30.36], [-5.39, -3.14, 28.65], [-9.61, 3.68, 27.48], [-5.75, -1.31, 26.39], [-2.95, -0.65, 25.23], [-6.78, -3.58, 23.35], [-11.03, 3.44, 23.51], [-8.63, -1.95, 40.68], [-11.42, -2.5, 40.68], [-9.67, -4.08, 38.97], [-1.93, 1.48, 37.78], [-10.02, -2.23, 36.74], [-12.84, -2.85, 35.55], [-11.09, -4.38, 33.85], [-8.22, -3.77, 33.81], [-10.0, -2.2, 30.39], [-12.76, -2.84, 30.36], [-11.02, -4.38, 28.65], [-8.2, -3.75, 27.47], [-11.36, -2.53, 26.4], [-8.57, -1.9, 25.24], [-12.49, -4.7, 23.51], [-9.66, -4.11, 23.49], [-3.7, 2.99, 40.68], [-6.49, 2.44, 40.68], [-4.74, 0.86, 38.97], [-7.55, 0.24, 37.78], [-5.09, 2.71, 36.74], [-7.91, 2.09, 35.55], [-6.17, 0.56, 33.85], [-3.3, 1.17, 33.81], [-5.07, 2.74, 30.39], [-7.84, 2.1, 30.36], [-6.09, 0.56, 28.65], [-3.28, 1.15, 27.49], [-6.45, 2.43, 26.44], [-3.64, 3.02, 25.31], [-7.51, 0.24, 23.7], [-4.78, 0.98, 23.52], [-9.33, 1.76, 40.68], [-12.12, 1.2, 40.68], [-10.37, -0.37, 38.97], [-13.18, -0.99, 37.78], [-10.72, 1.48, 36.74], [-13.54, 0.86, 35.55], [-11.8, -0.68, 33.85], [-8.93, -0.07, 33.81], [-10.7, 1.5, 30.39], [-13.46, 0.86, 30.36], [-11.72, -0.67, 28.65], [-8.92, -0.07, 27.49], [-12.08, 1.19, 26.4], [-9.27, 1.82, 25.31], [-13.08, -1.02, 23.69], [-10.31, -0.25, 23.52], [-14.96, 0.52, 40.68], [-10.71, -6.21, 40.68], [-5.45, 4.56, 38.97], [-8.26, 3.94, 37.78], [-16.35, 0.24, 36.74], [-1.58, -0.38, 35.55], [-6.87, 4.26, 33.85], [-14.56, -1.3, 33.81], [-16.33, 0.27, 30.39], [-1.5, -0.37, 30.36], [-6.8, 4.27, 28.65], [-14.54, -1.28, 27.51], [-10.67, -6.22, 26.39], [-14.88, 0.54, 25.27], [-8.15, 3.89, 23.56], [-15.87, -1.61, 23.57]], "largest_force_eV_per_A": 0.053}, "run_times": ["structure search with the learned potential PET-MAD and D3 (190 atoms): 334 s on 16 vCPUs (AMD EPYC).", "r²SCAN+rVV10 relaxation of a slab in our DFT code, 7 runs (80 to 190 atoms): 134 to 1,205 s each on 16 vCPUs (AMD EPYC).", "r²SCAN+rVV10 single point of a slab in our DFT code, 3 runs (190 atoms): 449 to 551 s each on 60 vCPUs (Intel Xeon).", "r²SCAN+rVV10 single point of a slab in our DFT code, 4 runs (80 to 110 atoms): 118 to 251 s each on 16 vCPUs (AMD EPYC)."]}